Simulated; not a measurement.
{"film": "amorphous In–Ga–Zn oxide (In:Ga:Zn = 1:1:4)", "defect": "an oxygen vacancy", "method": "Plane-wave PAW DFT in VASP 6.6.1, with the potentials In_d, Ga_d_GW, Zn, O and H, at 450 eV, in a periodic amorphous cell of about 72 metal atoms, made self-consistent at the one k-point (¼, ¼, ¼). Each run begins with a rough one in PBEsol, which in a charged cell gives a BRMIX warning, as it starts from neutral atoms. Every run is a single point at a structure that r²SCAN relaxed in our DFT code, in a cell that a learned potential had quenched. A defect's structure is a minimum from a search about one site. It needn't be the lowest there, nor its charge the stable one. The cell has one defect for about 100 O, and a uniform background cancels any charge. Its O are matched to the perfect film's by the least movement, which also names any vacant site, and a distance from the defect is from the nearest of that site and its H. r²SCAN and LAK are meta-GGAs, and HSE06 is a screened hybrid. A shift is a core electron's binding energy, as XPS sees it, less its element's mean in the perfect cell. An initial-state shift has no hole, and is that of the depth of r²SCAN's 1s level, for the metals too. A shift with the hole comes from the cost in total energy of taking an electron from one atom's O 1s, In 3d, Ga 2p or Zn 2p shell and out of the cell, while the valence electrons relax, without spin, and the atoms and the other core electrons are held. That cost less the 1s level's depth is set against its mean over eight O, or two atoms of that metal, drawn at random from the perfect cell, and the difference is added to the initial-state shift. A defect's cell is aligned with the perfect one on the levels of the half of the atoms that lie furthest from the defect. The atoms described are any hydroxyl's O, the nearest metal to any H on metal and, where electrons are trapped, the nearby metal or pair of metals whose spheres gain most s electrons in r²SCAN. Beside an H, those must also match the metals that hold the electrons in our DFT code. If that leaves no O or no metal, the most changed one is added, which is that within 4 Å whose 1s level the defect moves most, up or down. In, Ga and Zn count as bonded to O within 2.65, 2.35 and 2.5 Å, and to H within 2.45, 2.2 and 2.25, and H to O within 1.3.", "film's_making": "The film is modelled by 6 cubic, periodic and stoichiometric cells of 156 atoms, with no surface and no hydrogen of their own. A learned potential cooled each from a melt, at 10 K/ps from 1,900 to 700 K, at no pressure. 2 more of this film's cells were dropped for beginning to crystallise. r²SCAN relaxed the cells to zero pressure, though a cube keeps a shear stress of about 1 GPa, and aged them: it put a vacancy (neutral, and +2) or a proton at each O, or a hydride beside each metal atom, relaxed, undid that and relaxed again, and kept any form that was over 0.04 eV lower with no O–O or metal–metal bond. A wider search can still find lower ones. A sputtered or ALD film isn't made so, and its structure may differ.", "known_errors": "An initial-state shift can have the wrong sign beside a defect: in our first 450 or so defects, r²SCAN's hole added 0.4 to 1.0 eV at a hydroxyl, and took 0.3 to 1.0 eV from a metal with trapped electrons, 0.2 ± 0.1 from a hydride's metal and 0.1 ± 0.2 from an O beside a vacancy. Beside a charged defect that was alone, with no free carriers, the shifts would be roughly 0.2 eV higher for each positive charge and lower for each negative one, which can be 100% of them, and that isn't added. The few drawn atoms leave the zero of the shifts with a hole unsure by about 0.04 eV, or 8% of a shift of 0.5 eV. In five defects' cells, a cutoff of 600 eV or four k-points moved r²SCAN's shifts by at most 0.01 eV, or 2% of their mean size. Between gases, such shifts were within about 5% of those of PySCF with all electrons, though each metal had only two or three gases. No larger cell was tried, and no second code has repeated a film.", "lab_check": "Against hydroxyls' measured O 1s shifts in eight crystalline hydroxides and oxyhydroxides, r²SCAN's were 14% (0.16 eV) off on average, mostly too small, which passes our bar of 25%. LAK's and HSE06's were 12% off. In amorphous InGaZnO₄, ZnGa₂O₄ and ZnAl₂O₄, seven separations of O 1s from a metal's line, less the same in that metal's own oxide, were 92% (0.23 eV) off in r²SCAN, which misses that bar, though the sources themselves scatter by 0.1 to 0.3 eV. The shifts of metal–metal bonds in GaSe and InSe had the right sign and were 33% too small, but are too few for a test. No shift at a vacancy or a hydride was checked.", "series": "XPS shifts: oxygen vacancies in amorphous In–Ga–Zn oxide (In:Ga:Zn = 1:1:4)", "cell": {"name": "cell 5, site 97", "atoms_with_no_defect": "In12 Ga12 Zn48 O84", "side_Å": 12.55, "film's_density_g/cm³": 5.7}, "charge": "+2", "metals_about_the_vacant_site_in_the_perfect_film": "GaZn2", "atoms_within_4_Å_of_the_defect_or_described_below,_by_their_numbers_in_this_cell,_xyz_in_Å": "the vacant site: 0.00 0.00 0.00; Zn 41: -1.84 -0.44 -0.90; Zn 71: 1.63 -1.05 1.32; O 113: -2.20 0.86 0.58; O 148: -0.82 -1.85 -1.86; O 84: 2.05 0.84 1.64; Ga 17: 1.51 2.28 -1.07; O 83: 2.14 -2.07 -0.17; Zn 48: -1.40 2.57 0.87; O 130: 0.43 3.03 0.22; Zn 49: 1.17 -2.23 -1.91; O 74: 0.33 1.97 -2.45; O 152: 2.84 1.07 -1.07; Zn 56: 1.07 2.47 2.06; O 139: -3.05 -1.64 0.16; O 144: -2.60 0.91 -2.24; O 118: -2.06 -1.27 2.63; O 136: -0.68 2.28 2.79; Zn 52: -1.38 0.60 3.42; Ga 22: 3.62 1.01 0.60; O 127: 1.70 -1.64 3.09; Zn 58: -1.58 2.59 -2.51", "atoms": [{"line": "O 1s of atom 83", "is": "the most changed O within 4 Å", "neighbours_(and_how_many_O_each_metal_has)": "Zn at 1.88 Å (3 O), Zn at 1.99 Å (4 O), In at 2.22 Å (5 O), In at 2.39 Å (6 O)", "from_the_defect_Å": 2.98, "in_the_perfect_film": "Zn at 2.00 Å (4 O), Zn at 2.02 Å (4 O), In at 2.21 Å (5 O), In at 2.34 Å (6 O)", "moved_from_there_Å": 0.1, "initial-state_shift_in_r²SCAN_eV": 0.52, "of_which_the_change_from_the_perfect_film_eV": 0.46, "shift_with_the_hole_eV": {"r²SCAN": 0.26, "LAK": 0.27, "HSE06": 0.27}}, {"line": "Zn 2p of atom 71", "is": "the most changed metal within 4 Å", "neighbours": "O at 1.87, 1.88 and 1.96 Å; nearest metal Zn at 2.86 Å", "from_the_defect_Å": 2.35, "in_the_perfect_film": "O at 1.92, 1.96, 2.02 and 2.17 Å; nearest metal Zn at 2.99 Å", "moved_from_there_Å": 0.41, "initial-state_shift_in_r²SCAN_eV": 0.8, "of_which_the_change_from_the_perfect_film_eV": 0.67, "shift_with_the_hole_eV": {"r²SCAN": 0.68, "LAK": 0.64, "HSE06": 0.75}}], "other_atoms_within_4_Å": {"columns": "the atom (and its neighbours), its distance from the defect in Å, its initial-state shift in r²SCAN, and the change in that from the perfect film, in eV", "rows": ["Zn 41 (4 O) 2.09 0.35 0.43", "O 113 (InZn3) 2.43 -0.30 0.31", "O 148 (InZn3) 2.75 0.61 0.33", "O 84 (GaZn3) 2.76 0.38 0.25", "Ga 17 (4 O) 2.94 0.78 0.61", "Zn 48 (4 O) 3.05 0.12 -0.07", "O 130 (InGaZn2) 3.07 0.52 0.12", "Zn 49 (4 O) 3.16 0.23 0.02", "O 74 (Ga2Zn) 3.16 0.64 0.30", "O 152 (Ga2Zn) 3.22 0.46 0.19", "Zn 56 (4 O) 3.39 0.16 0.19", "O 139 (InGaZn2) 3.47 0.01 -0.28", "O 144 (Zn4) 3.55 0.06 -0.03", "O 118 (InGaZn2) 3.58 -0.29 -0.20", "O 136 (Zn4) 3.67 0.48 0.27", "Zn 52 (4 O, was 5 O) 3.74 0.39 0.27", "Ga 22 (4 O) 3.81 0.28 0.12", "O 127 (Zn4) 3.89 -0.25 0.14", "Zn 58 (4 O) 3.94 0.11 0.10"]}, "initial-state_shifts_in_r²SCAN_of_the_cell's_83_O": {"mean_change_from_the_perfect_film_of_the_12_within_4_Å_eV": 0.15, "greatest_eV": {"here": 0.88, "at_the_same_sites_in_the_perfect_film": 0.85}, "number_over_+0.8_eV": {"here": 1, "at_the_same_sites_in_the_perfect_film": 1}}, "rough_addition_to_the_shifts_beside_the_defect_if_it_were_alone,_with_no_background_or_free_carriers,_as_a_point_charge_in_the_film's_calculated_static_permittivity_eV": 0.44, "mean_seconds_for_one_hole_on_16_vCPUs,_with_the_last_two_starting_from_r²SCAN's_orbitals": {"the start in PBEsol": 204, "r²SCAN": 338, "LAK": 353, "HSE06": 2178}, "run_times": ["r²SCAN ground state, with core levels and field gradients, in VASP, 2 runs (155 to 156 atoms): 602 to 698 s each on 16 vCPUs (AMD EPYC, Intel Xeon).", "single points with a core hole in r²SCAN, then LAK, then HSE06, in VASP, 2 runs (155 atoms): 2,800 to 3,348 s each on 16 vCPUs (AMD EPYC, Intel Xeon).", "LAK ground state, with core levels and field gradients, in VASP (155 atoms): 699 s on 16 vCPUs (AMD EPYC).", "HSE06 ground state, with core levels and field gradients, in VASP (155 atoms): 2,644 s on 16 vCPUs (AMD EPYC)."]}